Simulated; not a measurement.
{"formula": "VMo2NiP4", "space_group": "P-3m1", "property": "orbital make-up of the electronic states", "method": {"name": "r²SCAN, with Löwdin's projections of the states", "program": "our DFT code", "known_error": "In our tests on 61 crystals, our DFT code and VASP agreed within 0.05 eV on a centre and 1 point on a share nine times in ten, but another choice of orbitals often changes a share by 10 to 60% of itself, and typically moves a centre by 0.1 eV, or by 0.3 for an early metal's d and 0.7 for a metal's p."}, "notes": ["Our DFT code projects the states on free atoms' orbitals, made orthogonal by Löwdin's method, and our own script averages over energy, so counts and shares are approximate.", "A shell's centre is the mean energy of the middle 80% of its filled states, over all its element's atoms, and its marks are the means around their 10% and 90% points. Its count includes its share of the bonds, so a formally empty shell has one too.", "Energies are from the Fermi level, and states are counted down to −12 eV, or −17 for V 3d, Mo 4d and P 3p. A shell may have gaps between its marks, so its centre is a mean and needn't be a level. Weight in a distant band can pull a mark far out, and the centre too.", "Densities of states are of both spins, and are converged to about 5%, except beside narrow peaks and in dips. Those at the Fermi level are averaged over about 0.1 eV, so beside a steep edge they take in its tail.", "The rest of the states lies in shells that aren't named, such as most elements' outer s, or in no orbital, as between the atoms. Most metals' empty p shells aren't projected on, so their neighbours' counts and shares take in part of that weight.", "The remaining notes are on the crystal's structure and ground state.", "r²SCAN can give a metal moments that are too large, or that the real one lacks, and can choose the wrong order."], "structure": {"cell": {"a": 3.274, "c": 11.849}, "sites": [["V", "1a", 0, 0, 0], ["Mo", "2c", 0, 0, 0.2618], ["Ni", "1b", 0, 0, 0.5], ["P", "2d", "1/3", "2/3", 0.1275], ["P", "2d", "1/3", "2/3", 0.3919]], "relaxed_in": "r²SCAN", "starting_structure": "a calculated one from the Open Quantum Materials Database"}, "values": {"filled_shells": {"V 3d": {"electrons_per_atom": 4.1, "centre_eV": -2.22, "lower_mark_eV": -6.0, "upper_mark_eV": -0.3}, "Mo 4d": {"electrons_per_atom": 5.4, "centre_eV": -3.41, "lower_mark_eV": -8.0, "upper_mark_eV": -0.9}, "Ni 3d": {"electrons_per_atom": 8.8, "centre_eV": -3.04, "lower_mark_eV": -5.2, "upper_mark_eV": -1.4}, "P 3p": {"electrons_per_atom": 3.6, "centre_eV": -4.66, "lower_mark_eV": -7.1, "upper_mark_eV": -2.0}}, "states_at_the_fermi_level_per_eV_per_atom": 0.34, "mean_states_per_eV_per_atom_in_ranges_from_the_fermi_level": {"−1.5 to 0 eV": 0.48, "−0.3 to 0 eV": 0.42, "0 to 0.3 eV": 0.33, "0 to 1.5 eV": 0.45}, "shares_at_the_fermi_level_percent": {"V 3d": 42, "Mo 4d": 33, "P 3p": 12, "Ni 3d": 8, "the rest": 6}, "states_at_the_fermi_level_per_eV_per_atom_of_its_element": {"V 3d": 1.13, "Mo 4d": 0.45, "Ni 3d": 0.21, "P 3p": 0.083}}, "ground_state": {"method": "r²SCAN", "program": "our DFT code", "energy_above_hull_meV_per_atom": 4, "magnetic_order": "antiferromagnetic"}, "notes_on_the_results": {"notes": ["Within 1.5 eV of the Fermi level the density of states, per eV and atom and averaged over about 0.1 eV, is highest (0.68) at the lower end of that range. Within 1.5 eV of the Fermi level it is lowest (0.32) at +0.15 eV."]}, "run_times": {"this_property": ["Our DFT code, r²SCAN single point with density of states (16 atoms, 847 k-points, 4,800-point k-mesh for the density of states, spin-polarised): 6.9 min on 16 vCPUs (AMD EPYC)."]}}